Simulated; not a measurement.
{"formula": "VRh8", "space_group": "I4/mmm", "property": "Bader charges", "method": {"name": "r²SCAN, with Bader's analysis of the density", "program": "our DFT code", "known_error": "In our tests on over 100 crystals, our DFT code's and VASP's mean charges of an element differed by 0.01 e in the median, and by about 0.3 e at most, in perchlorates, where our DFT code's match a calculation with all the electrons."}, "notes": ["A Bader charge is not an oxidation state: in a salt it's usually smaller, and in an alloy it also counts how the atoms share the space.", "Our own script averages the atoms' charges, and gives any maximum of the density on a bond between two like atoms of a non-metal or metalloid to those atoms.", "Electrons between the atoms, as in an electride, count as an atom's unless the density has a maximum there."], "values": {"mean_charges_e": {"V": 1.31, "Rh": -0.16}, "mean_basin_volumes_Å3": {"V": 8.8, "Rh": 14.2}}, "structure": {"cell": {"a": 8.051, "c": 3.779}, "sites": [["V", "2a", 0, 0, 0], ["Rh", "8h", 0.3383, 0.3383, 0], ["Rh", "8i", 0.3303, 0, 0]], "relaxed_in": "r²SCAN", "starting_structure": "a calculated one, made by putting other elements into a structure from the Materials Project or the Crystallography Open Database and relaxing it with the learned potential PET-OMat"}, "ground_state": {"method": "r²SCAN", "program": "our DFT code", "energy_above_hull_meV_per_atom": 3, "magnetic_order": "none"}, "run_times": {"this_property": ["Our DFT code, r²SCAN single point with Bader charges (9 atoms, 648 k-points): 17 s on 4 vCPUs (AMD EPYC)."]}}